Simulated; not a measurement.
{"series": "XPS lines: the passivants of one O vacancy (at O92, a vacancy of O) in a stack of amorphous SiO₂ on amorphous InGaZnO₄, by the passivant", "what_changes": "the passivant. The atom with the hole differs too, as each member says", "about": "These values are gathered from the members' own records, and the series may have further members that aren't given here. A pair of members is compared in the methods that have both. The methods disagree on it if two put it in opposite orders, each by more than any stated margin, and it's otherwise too close to tell if one is within that margin. Signs are counted likewise. A percentage is null where the mean size is within the margin. Agreement between methods doesn't show that they're right.", "quantities": [{"quantity": "the change that the defect makes in an atom's In 3d binding energy, in eV, with the defect in charge 0", "methods_and_checks": ["XPS binding energies by ΔSCF in VASP 6.6.1, with plane waves to 420 eV and PAW potentials, in the screened hybrid HSE06, the meta-GGA r²SCAN and the GGA PBEsol, each self-consistent. A binding energy is the total energy with one core electron taken from one atom, less the ground state's, with the atoms held. The valence electrons relax about the hole. The hole is spherical and has no spin, and the other core electrons are frozen, so there are no multiplets, spin–orbit splittings, satellites or widths. The structures were relaxed beforehand in our DFT code's HSE06. The runs have the one k-point (¼, ¼, ¼). The electron leaves the cell, and the hole's periodic images are removed by this study's own solution of Komsa and Pasquarello's model, with the layers' calculated optical permittivities. That leaves a lone hole at its nearest interface, with the thick layer on each side going on for ever, and with any layer of under 8.5 Å between them as it is. No layer has free carriers. The defect has the lowest form that a search found near its site, from starts that were built by rule or proposed by learned potentials. It's named as it was built, and its bonds show what it became. Only a few of the added and near atoms have a hole. Most near ones were picked for a bond to an added atom or for the largest change of their potential in our DFT code, so they aren't typical. Each charge has the spin that a search for lower electronic states found in our DFT code, and keeps it with the hole. Of the charges that stayed at the defect, those given are up to three that HSE06 has lowest as the Fermi level crosses the upper half of the gap of amorphous InGaZnO₄, with the one at its top, and the neutral one of a bare O vacancy. None under −4 was tried, and those over +4 only for some impurities and added protons. The defect's own images are removed by that model too, with static permittivities, and its cell is lined up with the clean stack at the far atoms. Each binding energy is calculated as a difference from the same line in a gas. A shift uses no measured value. The valence edge of amorphous InGaZnO₄ is its bulk's, at the layer's middle in the clean stack, in each functional's own bands, and a crystal's includes spin–orbit coupling. Its distance from this cell's last filled level is our DFT code's, with r²SCAN's for PBEsol. A measurement from the Fermi level is higher by that level's height over the edge. Against measurements, this study's HSE06 values (r²SCAN's at metals) were off on average by 0.32 eV (28.4%) in 55 shifts of atoms at interfaces or defects (with the right sign in 50 of the 51 of 0.3 eV or more), 0.33 eV (12.1%) in 16 shifts between layers (with the right sign in 16 of the 16 of 0.3 eV or more) and 0.42 eV (42% of a typical shift of 1 eV) in 38 lines counted from another element's or from a metal's Fermi level. Our marks are 25% with nine right signs in ten for each of the first two groups, and 0.5 eV for the third. By those, the first misses. Without GeO₂'s values, whose miss led us to change Ge's PAW file, the first group was 0.29 eV (26.6%) off, and the first misses. 49 more measured values have no calculated one. A measured peak's assignment to a bonding is itself often inferred, and some were measured on another shell, as Ga's and Ge's 3d. Of the shifts in the first two groups, In's 2 were 0.20 eV (41%) off, too small. As a test of the frozen core, HSE06's shifts between gas molecules were set against all-electron ΔSCF in PySCF: In 3d was, in one shift, within 0.01 eV (1%). Each value is one atom's, in one small model, and atoms of one bonding differ by a few tenths of an eV in a glass. The core is frozen but for the hole."], "members": [{"member": "a vacancy of O, with 2 F (built at O92), 1.3 Å into the amorphous InGaZnO₄ from interface 2: In39, bonded to the added F, with bonds to four O and one F", "HSE06": 0.41, "r²SCAN": 0.38, "PBEsol": 0.35}, {"member": "a vacancy of O, with NH (built at O92), 1.6 Å into the amorphous InGaZnO₄ from interface 2: In39, bonded to the added N, with bonds to four O and one N", "HSE06": -0.17, "r²SCAN": -0.15, "PBEsol": -0.13}, {"member": "a vacancy of O, with S (built at O92), 1.5 Å into the amorphous InGaZnO₄ from interface 2: In39, bonded to the added S, with bonds to four O and one S", "HSE06": 0.07, "r²SCAN": 0.08, "PBEsol": 0.08}], "agreement": {"margin": 0.1, "all methods": {"on_each_member's_sign": {"agree": 2, "disagree": 0, "too_close_to_tell": 1}, "on_each_pair's_order": {"agree": 3, "disagree": 0}}, "r²SCAN against HSE06": {"on_each_member's_sign": {"agree": 2, "disagree": 0, "too_close_to_tell": 1}, "on_each_pair's_order": {"agree": 3, "disagree": 0}, "mean_difference": 0.0, "mean_absolute_difference_as_percent_of_the_mean_size": 9.2, "mean_absolute_difference_in_changes_between_members_as_percent_of_their_mean_size": 8.6}, "PBEsol against HSE06": {"on_each_member's_sign": {"agree": 2, "disagree": 0, "too_close_to_tell": 1}, "on_each_pair's_order": {"agree": 3, "disagree": 0}, "mean_difference": -0.00333, "mean_absolute_difference_as_percent_of_the_mean_size": 16.9, "mean_absolute_difference_in_changes_between_members_as_percent_of_their_mean_size": 17.2}}}, {"quantity": "the change that the defect makes in an atom's O 1s binding energy, in eV, with the defect in charge 0", "methods_and_checks": ["XPS binding energies by ΔSCF in VASP 6.6.1, with plane waves to 420 eV and PAW potentials, in the screened hybrid HSE06, the meta-GGA r²SCAN and the GGA PBEsol, each self-consistent. A binding energy is the total energy with one core electron taken from one atom, less the ground state's, with the atoms held. The valence electrons relax about the hole. The hole is spherical and has no spin, and the other core electrons are frozen, so there are no multiplets, spin–orbit splittings, satellites or widths. The structures were relaxed beforehand in our DFT code's HSE06. The runs have the one k-point (¼, ¼, ¼). The electron leaves the cell, and the hole's periodic images are removed by this study's own solution of Komsa and Pasquarello's model, with the layers' calculated optical permittivities. That leaves a lone hole at its nearest interface, with the thick layer on each side going on for ever, and with any layer of under 8.5 Å between them as it is. No layer has free carriers. The defect has the lowest form that a search found near its site, from starts that were built by rule or proposed by learned potentials. It's named as it was built, and its bonds show what it became. Only a few of the added and near atoms have a hole. Most near ones were picked for a bond to an added atom or for the largest change of their potential in our DFT code, so they aren't typical. Each charge has the spin that a search for lower electronic states found in our DFT code, and keeps it with the hole. Of the charges that stayed at the defect, those given are up to three that HSE06 has lowest as the Fermi level crosses the upper half of the gap of amorphous InGaZnO₄, with the one at its top, and the neutral one of a bare O vacancy. None under −4 was tried, and those over +4 only for some impurities and added protons. The defect's own images are removed by that model too, with static permittivities, and its cell is lined up with the clean stack at the far atoms. Each binding energy is calculated as a difference from the same line in a gas, and put on an absolute scale by the measured O 1s at 539.9 eV in H₂O (as given in Huang, J. Chem. Theory Comput., 20, 7990, 2024). A shift uses no measured value. The valence edge of amorphous InGaZnO₄ is its bulk's, at the layer's middle in the clean stack, in each functional's own bands, and a crystal's includes spin–orbit coupling. Its distance from this cell's last filled level is our DFT code's, with r²SCAN's for PBEsol. A measurement from the Fermi level is higher by that level's height over the edge. Against measurements, this study's HSE06 values (r²SCAN's at metals) were off on average by 0.32 eV (28.4%) in 55 shifts of atoms at interfaces or defects (with the right sign in 50 of the 51 of 0.3 eV or more), 0.33 eV (12.1%) in 16 shifts between layers (with the right sign in 16 of the 16 of 0.3 eV or more) and 0.42 eV (42% of a typical shift of 1 eV) in 38 lines counted from another element's or from a metal's Fermi level. Our marks are 25% with nine right signs in ten for each of the first two groups, and 0.5 eV for the third. By those, the first misses. Without GeO₂'s values, whose miss led us to change Ge's PAW file, the first group was 0.29 eV (26.6%) off, and the first misses. 49 more measured values have no calculated one. A measured peak's assignment to a bonding is itself often inferred, and some were measured on another shell, as Ga's and Ge's 3d. Of the shifts in the first two groups, O's 12 were 0.50 eV (32.1%) off. As a test of the frozen core, HSE06's shifts between gas molecules were set against all-electron ΔSCF in PySCF: O 1s was, on average over 15 shifts, 0.02 eV (1%) off. Each value is one atom's, in one small model, and atoms of one bonding differ by a few tenths of an eV in a glass. The core is frozen but for the hole."], "members": [{"member": "a vacancy of O, with 2 F (built at O92), 1.3 Å into the amorphous InGaZnO₄ from interface 2: O180, 2.7 Å from the defect's centre, with bonds to two In and one Si", "HSE06": 0.41, "r²SCAN": 0.38, "PBEsol": 0.36}, {"member": "a vacancy of O, with NH (built at O92), 1.6 Å into the amorphous InGaZnO₄ from interface 2: O180, 2.8 Å from the defect's centre, with bonds to two In and one Si", "HSE06": -0.26, "r²SCAN": -0.24, "PBEsol": -0.24}, {"member": "a vacancy of O, with S (built at O92), 1.5 Å into the amorphous InGaZnO₄ from interface 2: O185, 3.0 Å from the defect's centre, with bonds to one Ga, one In and one Si", "HSE06": -0.25, "r²SCAN": -0.23, "PBEsol": -0.22}], "agreement": {"margin": 0.1, "all methods": {"on_each_member's_sign": {"agree": 3, "disagree": 0}, "on_each_pair's_order": {"agree": 2, "disagree": 0, "too_close_to_tell": 1}}, "r²SCAN against HSE06": {"on_each_member's_sign": {"agree": 3, "disagree": 0}, "on_each_pair's_order": {"agree": 2, "disagree": 0, "too_close_to_tell": 1}, "mean_difference": 0.00333, "mean_absolute_difference_as_percent_of_the_mean_size": 7.6, "mean_absolute_difference_in_changes_between_members_as_percent_of_their_mean_size": 7.5}, "PBEsol against HSE06": {"on_each_member's_sign": {"agree": 3, "disagree": 0}, "on_each_pair's_order": {"agree": 2, "disagree": 0, "too_close_to_tell": 1}, "mean_difference": 0.0, "mean_absolute_difference_as_percent_of_the_mean_size": 10.9, "mean_absolute_difference_in_changes_between_members_as_percent_of_their_mean_size": 11.9}}}]}